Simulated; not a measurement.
{"material": "ErSb on Ge(110)", "family": "metallic compounds on silicon and germanium", "design": {"semiconductor": "Ge", "face": "(110)", "contact": "ErSb"}, "name": "ErSb on Ge(110)", "semiconductor": "Ge", "semiconductor_face": "(110)", "contact": "ErSb", "contact_structure": "rock salt", "contact_space_group": "Fm-3m", "spin": "none, so any magnetic order is left out", "terminating_element": null, "segregated_element": null, "method": "Periodic cells of alternating semiconductor and contact, each with two interfaces and its own orientation of the contact, which takes the strain. The learned potential PET-MAD chose each cell's endings and arrangement. Our DFT code then relaxed all but the semiconductor's middle in r²SCAN (PAW, 480 eV). A barrier joins r²SCAN's Fermi level to the bulk's HSE06 band edges through the electrostatic potential in that middle, with spin–orbit coupling in the valence edge. It and the interface energy are means of the cell's two interfaces. The interface energy is against the bulk semiconductor and the strained contact, whose strain energy is the learned potential's, at the chemical potentials given, which are in the middle of any range that is left free, and against the pure element for any added atoms. That with no reservoir has each cell at the potentials that favour it least, of those that the two crystals allow. A relaxation has settled once its forces are under 0.12 eV/Å and the next step promises under 0.03 eV, or once they are under 0.35 eV/Å and two steps have gained under 0.03 eV.", "check_against_measurements": {"summary": "This method failed its comparison with measurements on such contacts. Against published barriers of 12 compound contacts on Si and Ge, half of them sputtered nitrides and most with one reading, it was 0.30 eV off (root mean square). The difference between two contacts was 0.36 eV off, which is worse than the 0.26 eV of predicting none, and had the right sign in only 7 of 18 pairs that differ by 0.2 eV or more. Three of the nitrides, including the worst miss, had an amorphous layer at the interface, which the calculation lacks, but it fails without them too. SiGe and interface energies are unchecked. So these values are this method's, and aren't known to be a real contact's.", "properties": {}}, "known_limit": "In the comparison with measurements, six of the seven contacts on Ge whose electron barriers were calculated under 0.35 eV measure 0.49 to 0.60 eV. So a low calculated electron barrier on Ge, or a high one for holes, is probably not a real contact's. Where our DFT code holds a lanthanide's 4f shell in the core, it uses pslibrary's PAW files with an added f projector. That projector was set by agreement with VASP, so a repeat in VASP isn't wholly independent.", "notes": ["the 4f electrons of Er are held in the core, as for a trivalent atom", "every interface is clean and at 0 K; the search lets the outer 3 to 4 Å of each crystal mix, which for a reactive metal can take up most or all of the contact, as that may be only 11 Å thick", "the search is short and can miss the lowest arrangement, and the barriers have no image lowering or band bending", "the k-mesh is shifted to leave out the zone's centre, so states at a band's very edge aren't sampled; a negative barrier means that the Fermi level lies in the band, and its size is rough", "VASP supplied the band edges' small steps from the k-mesh to the true extrema, and the spin–orbit shift", "the learned potential was given Y in place of Er"], "caution": "Some of these results are doubtful; see the notes after them.", "electron_barrier_eV": 0.58, "hole_barrier_eV": 0.07, "hse06_band_gap_eV": 0.65, "interface_energy_J_per_m2": 0.8, "interface_energy_with_no_reservoir_J_per_m2": 1.48, "values_are": "means over the cells", "cells_without_a_result": 0, "barrier_standard_error_eV": 0.09, "barrier_standard_error_is": "from the difference between a cell's two interfaces", "chemical_potentials_against_the_elements_eV": {"Ge": 0.0, "Er": -1.34, "Sb": -1.34}, "cells": [{"contact_face": "(111)", "contact_strains_percent": [6.8, 4.7], "area_angstrom2": 91.1, "formula": "Er28Ge96Sb20", "electron_barrier_eV": 0.46, "hole_barrier_eV": 0.2, "interface_energy_J_per_m2": 0.76, "rough_electron_barriers_at_the_semiconductors_upper_and_lower_faces_from_the_field_in_its_middle_eV": [0.36, 0.56], "depth_of_the_deepest_atom_whose_bonding_differs_from_the_bulks_angstrom": 4.1, "k_mesh": [4, 2, 1], "largest_force_eV_per_angstrom": 0.062, "relaxation_settled": true, "thickest_mixed_layer_angstrom": 1.7, "contact_atoms": 48, "contact_atoms_over_3.6_angstrom_from_the_semiconductors": 35, "structure_from_the_learned_potential": {"lattice_angstrom": [[-8.027, 0.0, 0.0], [-4.013, -11.351, 0.0], [-3.15, -1.14, 40.41]], "species": ["Sb", "Sb", "Sb", "Sb", "Sb", "Er", "Er", "Er", "Er", "Er", "Ge", "Ge", "Ge", "Ge", "Ge", "Ge", "Ge", "Er", "Ge", "Ge", "Ge", "Ge", "Ge", "Ge", "Ge", "Ge", "Ge", "Ge", "Ge", "Ge", "Ge", "Ge", "Ge", "Ge", "Ge", "Ge", "Ge", "Ge", "Ge", "Ge", "Ge", "Ge", "Ge", "Ge", "Ge", "Ge", "Ge", "Ge", "Ge", "Ge", "Ge", "Ge", "Ge", "Ge", "Ge", "Ge", "Ge", "Ge", "Ge", "Ge", "Ge", "Ge", "Ge", "Ge", "Ge", "Ge", "Ge", "Ge", "Ge", "Ge", "Ge", "Ge", "Ge", "Ge", "Ge", "Ge", "Ge", "Ge", "Ge", "Ge", "Ge", "Ge", "Ge", "Ge", "Ge", "Ge", "Ge", "Ge", "Ge", "Ge", "Ge", "Ge", "Ge", "Ge", "Ge", "Ge", "Ge", "Ge", "Ge", "Ge", "Ge", "Ge", "Er", "Er", "Ge", "Ge", "Ge", "Ge", "Ge", "Er", "Er", "Er", "Er", "Er", "Sb", "Sb", "Sb", "Sb", "Sb", "Er", "Er", "Er", "Er", "Er", "Sb", "Sb", "Sb", "Sb", "Sb", "Er", "Er", "Er", "Er", "Er", "Sb", "Sb", "Sb", "Sb", "Sb", "Er", "Er", "Er", "Er", "Er"], "cartesian_positions_angstrom": [[-2.356, -5.766, -15.011], [-6.213, -3.502, -14.958], [-10.368, -10.23, -14.911], [-6.421, -8.096, -14.869], [-2.257, -1.141, -14.758], [-7.758, -5.728, -13.365], [-7.382, -1.285, -13.192], [-3.466, -3.566, -13.194], [-3.817, -7.895, -13.194], [-7.918, -10.265, -13.117], [-4.727, -1.47, -11.74], [-8.624, -3.472, -11.706], [-5.392, -5.6, -11.582], [-9.475, -7.703, -11.594], [-4.32, -10.31, -11.519], [-6.207, -3.335, -10.705], [-7.277, -7.133, -10.565], [-1.894, -1.235, -10.427], [-3.296, -6.136, -10.336], [-6.321, -9.497, -10.24], [-10.302, -9.59, -10.15], [-8.421, -11.146, -9.913], [-9.488, -4.55, -9.696], [-7.988, -7.033, -8.11], [-6.178, -2.811, -8.14], [-8.069, -1.203, -8.169], [-3.976, -7.067, -8.079], [-4.117, -1.421, -8.011], [-10.03, -8.464, -7.963], [-5.992, -8.505, -7.965], [-1.986, -2.82, -7.965], [-10.033, -9.932, -6.02], [-6.02, -9.932, -6.02], [-6.02, -4.257, -6.02], [-2.007, -4.257, -6.02], [-8.027, -5.676, -6.02], [-4.013, -5.676, -6.02], [-8.027, -11.351, -6.02], [-4.013, -11.351, -6.02], [-8.027, -7.095, -4.013], [-4.013, -7.095, -4.013], [-4.013, -1.419, -4.013], [-8.027, -1.419, -4.013], [-6.02, -2.838, -4.013], [-2.007, -2.838, -4.013], [-6.02, -8.514, -4.013], [-10.033, -8.514, -4.013], [-6.02, -4.257, -2.007], [-2.007, -4.257, -2.007], [-6.02, -9.932, -2.007], [-10.033, -9.932, -2.007], [-8.027, -11.351, -2.007], [-4.013, -11.351, -2.007], [-4.013, -5.676, -2.007], [-8.027, -5.676, -2.007], [-4.013, -1.419, 0.0], [-8.027, -1.419, 0.0], [-4.013, -7.095, 0.0], [-8.027, -7.095, 0.0], [-6.02, -8.514, 0.0], [-10.033, -8.514, 0.0], [-2.007, -2.838, 0.0], [-6.02, -2.838, 0.0], [-6.02, -9.932, 2.007], [-10.033, -9.932, 2.007], [-2.007, -4.257, 2.007], [-6.02, -4.257, 2.007], [-4.013, -5.676, 2.007], [-8.027, -5.676, 2.007], [-4.013, -11.351, 2.007], [-8.027, -11.351, 2.007], [-4.013, -7.095, 4.013], [-8.027, -7.095, 4.013], [-8.027, -1.419, 4.013], [-4.013, -1.419, 4.013], [-2.007, -2.838, 4.013], [-6.02, -2.838, 4.013], [-10.033, -8.514, 4.013], [-6.02, -8.514, 4.013], [-2.007, -4.257, 6.02], [-6.02, -4.257, 6.02], [-10.033, -9.932, 6.02], [-6.02, -9.932, 6.02], [-4.013, -11.351, 6.02], [-8.027, -11.351, 6.02], [-8.027, -5.676, 6.02], [-4.013, -5.676, 6.02], [-1.93, -2.733, 7.86], [-4.055, -1.5, 7.969], [-3.904, -7.103, 8.004], [-10.043, -8.694, 8.111], [-6.003, -8.541, 8.07], [-7.977, -1.362, 8.098], [-6.047, -2.912, 8.112], [-8.09, -7.098, 8.111], [-3.775, -5.369, 9.87], [-1.883, -3.926, 9.933], [-6.214, -10.1, 10.117], [-4.044, -0.586, 10.275], [-0.432, -0.529, 10.447], [-8.662, -5.975, 10.48], [-5.485, -3.609, 10.506], [-5.83, -7.048, 10.646], [-9.219, -9.148, 10.776], [-2.316, -2.049, 11.544], [-2.889, -6.918, 11.79], [-6.494, -0.136, 11.886], [-7.003, -4.736, 12.007], [-6.768, -9.089, 12.341], [-4.11, -4.685, 13.33], [-7.961, -2.285, 13.37], [-4.04, -9.167, 13.417], [-3.998, -0.175, 13.483], [-8.238, -6.794, 13.552], [-5.382, -2.414, 15.133], [-1.338, -0.098, 15.158], [-9.504, -4.528, 15.152], [-5.396, -6.868, 15.17], [-9.426, -9.186, 15.189], [-6.759, -4.637, 16.88], [-2.733, -2.328, 16.88], [-6.736, -0.098, 16.882], [-6.73, -9.145, 16.87], [-2.757, -6.873, 16.878], [-8.086, -2.354, 18.608], [-4.081, -0.064, 18.61], [-4.084, -9.162, 18.603], [-8.108, -6.887, 18.608], [-4.089, -4.611, 18.614], [-5.44, -6.889, 20.319], [-9.438, -4.611, 20.32], [-5.411, -2.354, 20.323], [-1.413, -0.08, 20.317], [-9.451, -9.153, 20.324], [-6.765, -4.613, 22.062], [-2.734, -2.33, 22.064], [-6.766, -0.084, 22.046], [-6.801, -9.179, 22.046], [-2.793, -6.873, 22.046], [-4.129, -9.187, 23.722], [-8.17, -6.917, 23.723], [-4.091, -4.548, 23.768], [-8.055, -2.337, 23.779], [-4.131, -0.105, 23.798]]}, "structure_relaxed_in_r2scan": {"lattice_angstrom": [[-8.027, 0.0, 0.0], [-4.013, -11.351, 0.0], [-3.139, -1.157, 40.109]], "species": ["Sb", "Sb", "Sb", "Sb", "Sb", "Er", "Er", "Er", "Er", "Er", "Ge", "Ge", "Ge", "Ge", "Ge", "Ge", "Ge", "Er", "Ge", "Ge", "Ge", "Ge", "Ge", "Ge", "Ge", "Ge", "Ge", "Ge", "Ge", "Ge", "Ge", "Ge", "Ge", "Ge", "Ge", "Ge", "Ge", "Ge", "Ge", "Ge", "Ge", "Ge", "Ge", "Ge", "Ge", "Ge", "Ge", "Ge", "Ge", "Ge", "Ge", "Ge", "Ge", "Ge", "Ge", "Ge", "Ge", "Ge", "Ge", "Ge", "Ge", "Ge", "Ge", "Ge", "Ge", "Ge", "Ge", "Ge", "Ge", "Ge", "Ge", "Ge", "Ge", "Ge", "Ge", "Ge", "Ge", "Ge", "Ge", "Ge", "Ge", "Ge", "Ge", "Ge", "Ge", "Ge", "Ge", "Ge", "Ge", "Ge", "Ge", "Ge", "Ge", "Ge", "Ge", "Ge", "Ge", "Ge", "Ge", "Ge", "Ge", "Ge", "Er", "Er", "Ge", "Ge", "Ge", "Ge", "Ge", "Er", "Er", "Er", "Er", "Er", "Sb", "Sb", "Sb", "Sb", "Sb", "Er", "Er", "Er", "Er", "Er", "Sb", "Sb", "Sb", "Sb", "Sb", "Er", "Er", "Er", "Er", "Er", "Sb", "Sb", "Sb", "Sb", "Sb", "Er", "Er", "Er", "Er", "Er"], "cartesian_positions_angstrom": [[-2.345, -5.739, -14.917], [-6.215, -3.475, -14.857], [-10.354, -10.213, -14.816], [-6.436, -8.089, -14.761], [-2.266, -1.119, -14.654], [-7.75, -5.698, -13.317], [-7.411, -1.236, -13.142], [-3.484, -3.558, -13.155], [-3.82, -7.9, -13.172], [-7.926, -10.293, -13.033], [-4.734, -1.5, -11.725], [-8.619, -3.434, -11.708], [-5.42, -5.639, -11.558], [-9.52, -7.65, -11.576], [-4.313, -10.269, -11.479], [-6.195, -3.35, -10.666], [-7.339, -7.089, -10.508], [-1.87, -1.243, -10.39], [-3.328, -6.117, -10.308], [-6.331, -9.477, -10.24], [-10.288, -9.59, -10.144], [-8.386, -11.134, -9.932], [-9.509, -4.538, -9.699], [-7.978, -7.099, -8.055], [-6.188, -2.801, -8.118], [-8.066, -1.189, -8.173], [-3.97, -7.066, -8.065], [-4.121, -1.414, -8.015], [-10.039, -8.485, -7.964], [-5.979, -8.525, -7.969], [-2.001, -2.816, -7.974], [-10.033, -9.932, -6.02], [-6.02, -9.932, -6.02], [-6.02, -4.257, -6.02], [-2.007, -4.257, -6.02], [-8.027, -5.676, -6.02], [-4.013, -5.676, -6.02], [-8.027, -11.351, -6.02], [-4.013, -11.351, -6.02], [-8.027, -7.095, -4.013], [-4.013, -7.095, -4.013], [-4.013, -1.419, -4.013], [-8.027, -1.419, -4.013], [-6.02, -2.838, -4.013], [-2.007, -2.838, -4.013], [-6.02, -8.514, -4.013], [-10.033, -8.514, -4.013], [-6.02, -4.257, -2.007], [-2.007, -4.257, -2.007], [-6.02, -9.932, -2.007], [-10.033, -9.932, -2.007], [-8.027, -11.351, -2.007], [-4.013, -11.351, -2.007], [-4.013, -5.676, -2.007], [-8.027, -5.676, -2.007], [-4.013, -1.419, 0.0], [-8.027, -1.419, 0.0], [-4.013, -7.095, 0.0], [-8.027, -7.095, 0.0], [-6.02, -8.514, 0.0], [-10.033, -8.514, 0.0], [-2.007, -2.838, 0.0], [-6.02, -2.838, 0.0], [-6.02, -9.932, 2.007], [-10.033, -9.932, 2.007], [-2.007, -4.257, 2.007], [-6.02, -4.257, 2.007], [-4.013, -5.676, 2.007], [-8.027, -5.676, 2.007], [-4.013, -11.351, 2.007], [-8.027, -11.351, 2.007], [-4.013, -7.095, 4.013], [-8.027, -7.095, 4.013], [-8.027, -1.419, 4.013], [-4.013, -1.419, 4.013], [-2.007, -2.838, 4.013], [-6.02, -2.838, 4.013], [-10.033, -8.514, 4.013], [-6.02, -8.514, 4.013], [-2.007, -4.257, 6.02], [-6.02, -4.257, 6.02], [-10.033, -9.932, 6.02], [-6.02, -9.932, 6.02], [-4.013, -11.351, 6.02], [-8.027, -11.351, 6.02], [-8.027, -5.676, 6.02], [-4.013, -5.676, 6.02], [-1.956, -2.756, 7.88], [-4.066, -1.49, 7.982], [-3.901, -7.151, 7.979], [-10.023, -8.715, 8.141], [-6.029, -8.54, 8.079], [-8.001, -1.376, 8.082], [-6.055, -2.912, 8.109], [-8.098, -7.063, 8.132], [-3.723, -5.499, 9.856], [-1.898, -3.964, 9.952], [-6.228, -10.075, 10.131], [-4.021, -0.558, 10.284], [-0.456, -0.527, 10.408], [-8.594, -5.952, 10.535], [-5.426, -3.741, 10.429], [-5.853, -7.05, 10.65], [-9.247, -9.084, 10.841], [-2.351, -2.056, 11.551], [-2.956, -6.938, 11.87], [-6.472, -0.122, 11.824], [-6.939, -4.689, 12.033], [-6.767, -9.089, 12.352], [-4.126, -4.702, 13.358], [-7.99, -2.269, 13.355], [-4.079, -9.089, 13.487], [-4.01, -0.15, 13.496], [-8.167, -6.78, 13.555], [-5.383, -2.399, 15.092], [-1.339, -0.08, 15.105], [-9.483, -4.534, 15.112], [-5.41, -6.852, 15.2], [-9.43, -9.153, 15.13], [-6.77, -4.596, 16.839], [-2.731, -2.338, 16.829], [-6.742, -0.081, 16.821], [-6.747, -9.131, 16.841], [-2.751, -6.849, 16.851], [-8.088, -2.332, 18.525], [-4.08, -0.068, 18.506], [-4.078, -9.154, 18.527], [-8.101, -6.87, 18.535], [-4.08, -4.594, 18.547], [-5.432, -6.872, 20.212], [-9.437, -4.594, 20.218], [-5.414, -2.338, 20.22], [-1.415, -0.072, 20.202], [-9.45, -9.15, 20.21], [-6.759, -4.596, 21.931], [-2.738, -2.32, 21.937], [-6.763, -0.076, 21.906], [-6.792, -9.172, 21.911], [-2.772, -6.869, 21.921], [-4.124, -9.176, 23.546], [-8.142, -6.904, 23.544], [-4.082, -4.559, 23.604], [-8.074, -2.323, 23.591], [-4.124, -0.092, 23.624]]}}, {"contact_face": "(110)", "contact_strains_percent": [6.8, 6.8], "area_angstrom2": 91.1, "formula": "Er23Ge100Sb17", "electron_barrier_eV": 0.69, "hole_barrier_eV": -0.04, "interface_energy_J_per_m2": 0.73, "rough_electron_barriers_at_the_semiconductors_upper_and_lower_faces_from_the_field_in_its_middle_eV": [0.45, 0.93], "k_mesh": [4, 2, 1], "largest_force_eV_per_angstrom": 0.083, "relaxation_settled": true, "thickest_mixed_layer_angstrom": 1.9, "contact_atoms": 40, "contact_atoms_over_3.6_angstrom_from_the_semiconductors": 25, "structure_from_the_learned_potential": {"lattice_angstrom": [[8.027, 0.0, 0.0], [0.0, 11.351, 0.0], [1.927, 4.409, 39.391]], "species": ["Sb", "Sb", "Er", "Er", "Er", "Sb", "Er", "Ge", "Er", "Ge", "Ge", "Er", "Ge", "Ge", "Ge", "Ge", "Ge", "Ge", "Ge", "Ge", "Ge", "Ge", "Ge", "Ge", "Ge", "Ge", "Ge", "Ge", "Ge", "Ge", "Ge", "Ge", "Ge", "Ge", "Ge", "Ge", "Ge", "Ge", "Ge", "Ge", "Ge", "Ge", "Ge", "Ge", "Ge", "Ge", "Ge", "Ge", "Ge", "Ge", "Ge", "Ge", "Ge", "Ge", "Ge", "Ge", "Ge", "Ge", "Ge", "Ge", "Ge", "Ge", "Ge", "Ge", "Ge", "Ge", "Ge", "Ge", "Ge", "Ge", "Ge", "Ge", "Ge", "Ge", "Ge", "Ge", "Ge", "Ge", "Ge", "Ge", "Ge", "Ge", "Ge", "Ge", "Ge", "Ge", "Ge", "Ge", "Ge", "Ge", "Ge", "Ge", "Ge", "Ge", "Ge", "Ge", "Ge", "Ge", "Ge", "Ge", "Ge", "Ge", "Ge", "Ge", "Ge", "Ge", "Ge", "Ge", "Er", "Er", "Sb", "Er", "Sb", "Ge", "Er", "Er", "Sb", "Er", "Er", "Er", "Sb", "Sb", "Er", "Er", "Er", "Sb", "Sb", "Sb", "Er", "Er", "Er", "Sb", "Sb", "Sb", "Er", "Er", "Er", "Sb", "Sb", "Sb"], "cartesian_positions_angstrom": [[7.917, 4.33, -14.714], [5.142, 7.943, -14.556], [4.995, 2.45, -14.526], [7.941, 9.752, -14.416], [2.518, 6.14, -14.43], [2.441, 0.465, -14.183], [6.484, 5.946, -12.574], [1.137, 8.0, -12.407], [3.679, 9.521, -12.412], [3.889, 4.31, -12.29], [6.02, 2.87, -11.931], [0.964, 3.068, -12.176], [7.033, 9.394, -11.62], [1.996, 1.326, -10.161], [4.043, 5.763, -10.245], [4.002, 11.253, -10.131], [1.973, 7.172, -10.16], [7.918, 11.232, -10.046], [0.122, 5.528, -10.173], [6.194, 7.312, -10.072], [5.943, 1.403, -9.962], [1.993, 2.768, -8.109], [3.997, 4.306, -8.118], [4.004, 9.967, -8.051], [0.015, 4.259, -8.051], [6.005, 2.869, -8.007], [2.012, 8.518, -8.058], [8.025, 9.93, -7.984], [6.015, 8.537, -7.97], [6.02, 7.095, -6.02], [6.02, 1.419, -6.02], [2.007, 7.095, -6.02], [2.007, 1.419, -6.02], [0.0, 0.0, -6.02], [0.0, 5.676, -6.02], [4.013, 0.0, -6.02], [4.013, 5.676, -6.02], [0.0, 9.932, -4.013], [0.0, 4.257, -4.013], [4.013, 9.932, -4.013], [4.013, 4.257, -4.013], [2.007, 2.838, -4.013], [2.007, 8.514, -4.013], [6.02, 2.838, -4.013], [6.02, 8.514, -4.013], [2.007, 1.419, -2.007], [2.007, 7.095, -2.007], [6.02, 1.419, -2.007], [6.02, 7.095, -2.007], [4.013, 5.676, -2.007], [4.013, 0.0, -2.007], [0.0, 5.676, -2.007], [0.0, 0.0, -2.007], [4.013, 4.257, 0.0], [4.013, 9.932, 0.0], [0.0, 4.257, 0.0], [0.0, 9.932, 0.0], [6.02, 8.514, 0.0], [6.02, 2.838, 0.0], [2.007, 8.514, 0.0], [2.007, 2.838, 0.0], [6.02, 7.095, 2.007], [6.02, 1.419, 2.007], [2.007, 7.095, 2.007], [2.007, 1.419, 2.007], [0.0, 0.0, 2.007], [0.0, 5.676, 2.007], [4.013, 0.0, 2.007], [4.013, 5.676, 2.007], [0.0, 9.932, 4.013], [0.0, 4.257, 4.013], [4.013, 9.932, 4.013], [4.013, 4.257, 4.013], [2.007, 2.838, 4.013], [2.007, 8.514, 4.013], [6.02, 2.838, 4.013], [6.02, 8.514, 4.013], [2.007, 1.419, 6.02], [2.007, 7.095, 6.02], [6.02, 1.419, 6.02], [6.02, 7.095, 6.02], [4.013, 5.676, 6.02], [4.013, 0.0, 6.02], [0.0, 5.676, 6.02], [0.0, 0.0, 6.02], [6.007, 2.882, 7.974], [8.044, 9.915, 8.007], [3.98, 4.264, 8.025], [2.019, 2.815, 8.047], [4.023, 9.939, 8.069], [6.014, 8.505, 8.054], [8.03, 4.273, 8.068], [2.015, 8.497, 8.054], [6.062, 1.363, 9.861], [0.132, 0.046, 9.95], [2.214, 1.359, 10.018], [3.919, 5.615, 10.065], [4.131, 11.168, 10.205], [5.796, 7.161, 10.128], [7.943, 5.663, 10.128], [1.937, 7.118, 10.129], [6.045, 2.682, 11.902], [0.089, 10.003, 11.929], [2.319, 2.751, 12.054], [0.119, 3.98, 12.05], [4.617, 8.615, 12.134], [4.139, 4.454, 12.228], [2.041, 8.412, 12.27], [7.363, 7.234, 12.647], [5.588, 11.184, 12.824], [3.099, 1.258, 14.264], [3.261, 6.729, 14.393], [0.435, 5.008, 14.522], [5.656, 8.648, 14.547], [5.728, 3.295, 14.581], [0.807, 10.499, 14.599], [7.054, 1.04, 16.284], [4.427, 10.421, 16.515], [6.909, 6.855, 16.521], [1.728, 2.957, 16.519], [1.794, 8.518, 16.569], [4.321, 4.915, 16.654], [0.431, 10.531, 18.607], [3.029, 6.744, 18.74], [5.775, 2.965, 18.607], [3.06, 1.082, 18.574], [5.745, 8.674, 18.673], [0.363, 4.875, 18.595], [4.375, 10.58, 20.694], [7.109, 6.729, 20.749], [1.697, 2.98, 20.724], [7.06, 1.112, 20.668], [1.718, 8.63, 20.735], [4.42, 4.818, 20.736], [0.359, 10.567, 22.715], [3.09, 6.615, 22.888], [5.744, 3.034, 22.877], [3.076, 1.076, 22.802], [5.69, 8.681, 22.77], [0.392, 4.834, 22.978]]}, "structure_relaxed_in_r2scan": {"lattice_angstrom": [[8.027, 0.0, 0.0], [0.0, 11.351, 0.0], [1.902, 4.378, 39.238]], "species": ["Sb", "Sb", "Er", "Er", "Er", "Sb", "Er", "Ge", "Er", "Ge", "Ge", "Er", "Ge", "Ge", "Ge", "Ge", "Ge", "Ge", "Ge", "Ge", "Ge", "Ge", "Ge", "Ge", "Ge", "Ge", "Ge", "Ge", "Ge", "Ge", "Ge", "Ge", "Ge", "Ge", "Ge", "Ge", "Ge", "Ge", "Ge", "Ge", "Ge", "Ge", "Ge", "Ge", "Ge", "Ge", "Ge", "Ge", "Ge", "Ge", "Ge", "Ge", "Ge", "Ge", "Ge", "Ge", "Ge", "Ge", "Ge", "Ge", "Ge", "Ge", "Ge", "Ge", "Ge", "Ge", "Ge", "Ge", "Ge", "Ge", "Ge", "Ge", "Ge", "Ge", "Ge", "Ge", "Ge", "Ge", "Ge", "Ge", "Ge", "Ge", "Ge", "Ge", "Ge", "Ge", "Ge", "Ge", "Ge", "Ge", "Ge", "Ge", "Ge", "Ge", "Ge", "Ge", "Ge", "Ge", "Ge", "Ge", "Ge", "Ge", "Ge", "Ge", "Ge", "Ge", "Ge", "Ge", "Er", "Er", "Sb", "Er", "Sb", "Ge", "Er", "Er", "Sb", "Er", "Er", "Er", "Sb", "Sb", "Er", "Er", "Er", "Sb", "Sb", "Sb", "Er", "Er", "Er", "Sb", "Sb", "Sb", "Er", "Er", "Er", "Sb", "Sb", "Sb"], "cartesian_positions_angstrom": [[7.931, 4.379, -14.667], [5.154, 7.969, -14.489], [5.025, 2.491, -14.483], [7.941, 9.764, -14.367], [2.523, 6.148, -14.389], [2.463, 0.514, -14.208], [6.475, 5.937, -12.547], [1.176, 8.019, -12.401], [3.618, 9.612, -12.464], [3.878, 4.341, -12.302], [6.02, 2.88, -11.906], [0.955, 3.101, -12.161], [7.042, 9.338, -11.629], [1.971, 1.315, -10.182], [4.064, 5.761, -10.222], [3.98, 11.232, -10.142], [1.982, 7.167, -10.133], [7.908, 11.208, -10.065], [0.164, 5.491, -10.18], [6.244, 7.259, -10.034], [5.925, 1.379, -9.972], [1.982, 2.758, -8.116], [3.993, 4.289, -8.11], [4.003, 9.967, -8.044], [0.001, 4.246, -8.045], [6.0, 2.848, -8.018], [2.013, 8.526, -8.048], [8.026, 9.938, -7.99], [6.02, 8.544, -7.96], [6.02, 7.095, -6.02], [6.02, 1.419, -6.02], [2.007, 7.095, -6.02], [2.007, 1.419, -6.02], [0.0, 0.0, -6.02], [0.0, 5.676, -6.02], [4.013, 0.0, -6.02], [4.013, 5.676, -6.02], [0.0, 9.932, -4.013], [0.0, 4.257, -4.013], [4.013, 9.932, -4.013], [4.013, 4.257, -4.013], [2.007, 2.838, -4.013], [2.007, 8.514, -4.013], [6.02, 2.838, -4.013], [6.02, 8.514, -4.013], [2.007, 1.419, -2.007], [2.007, 7.095, -2.007], [6.02, 1.419, -2.007], [6.02, 7.095, -2.007], [4.013, 5.676, -2.007], [4.013, 0.0, -2.007], [0.0, 5.676, -2.007], [0.0, 0.0, -2.007], [4.013, 4.257, 0.0], [4.013, 9.932, 0.0], [0.0, 4.257, 0.0], [0.0, 9.932, 0.0], [6.02, 8.514, 0.0], [6.02, 2.838, 0.0], [2.007, 8.514, 0.0], [2.007, 2.838, 0.0], [6.02, 7.095, 2.007], [6.02, 1.419, 2.007], [2.007, 7.095, 2.007], [2.007, 1.419, 2.007], [0.0, 0.0, 2.007], [0.0, 5.676, 2.007], [4.013, 0.0, 2.007], [4.013, 5.676, 2.007], [0.0, 9.932, 4.013], [0.0, 4.257, 4.013], [4.013, 9.932, 4.013], [4.013, 4.257, 4.013], [2.007, 2.838, 4.013], [2.007, 8.514, 4.013], [6.02, 2.838, 4.013], [6.02, 8.514, 4.013], [2.007, 1.419, 6.02], [2.007, 7.095, 6.02], [6.02, 1.419, 6.02], [6.02, 7.095, 6.02], [4.013, 5.676, 6.02], [4.013, 0.0, 6.02], [0.0, 5.676, 6.02], [0.0, 0.0, 6.02], [6.018, 2.88, 7.973], [8.034, 9.926, 8.023], [3.988, 4.254, 8.018], [2.007, 2.835, 8.041], [4.024, 9.952, 8.09], [6.016, 8.503, 8.065], [8.018, 4.279, 8.044], [2.015, 8.507, 8.045], [6.013, 1.385, 9.878], [0.09, 0.042, 9.986], [2.167, 1.375, 10.004], [3.945, 5.585, 10.066], [4.077, 11.21, 10.22], [5.816, 7.142, 10.149], [7.982, 5.656, 10.131], [1.981, 7.109, 10.094], [6.004, 2.702, 11.93], [0.16, 9.937, 11.946], [2.327, 2.742, 12.033], [0.117, 3.965, 12.062], [4.747, 8.567, 12.139], [4.112, 4.469, 12.264], [2.119, 8.365, 12.246], [7.463, 7.196, 12.66], [5.608, 11.157, 12.741], [3.07, 1.243, 14.264], [3.263, 6.774, 14.426], [0.41, 4.978, 14.543], [5.699, 8.599, 14.544], [5.725, 3.217, 14.624], [0.702, 10.535, 14.636], [7.042, 1.062, 16.363], [4.463, 10.426, 16.446], [6.95, 6.867, 16.525], [1.768, 2.981, 16.521], [1.802, 8.569, 16.529], [4.348, 4.921, 16.611], [0.396, 10.512, 18.6], [3.006, 6.726, 18.68], [5.706, 2.974, 18.617], [3.047, 1.044, 18.518], [5.738, 8.686, 18.613], [0.35, 4.87, 18.552], [4.377, 10.569, 20.651], [7.094, 6.748, 20.693], [1.713, 2.972, 20.678], [7.065, 1.116, 20.616], [1.712, 8.627, 20.665], [4.406, 4.846, 20.695], [0.356, 10.569, 22.653], [3.068, 6.664, 22.814], [5.74, 3.009, 22.784], [3.083, 1.082, 22.725], [5.687, 8.671, 22.687], [0.39, 4.837, 22.891]]}}, {"contact_face": "(100)", "contact_strains_percent": [3.4, -2.5], "area_angstrom2": 113.9, "formula": "Er34Ge139Sb30", "electron_barrier_eV": 0.59, "hole_barrier_eV": 0.07, "interface_energy_J_per_m2": 0.92, "k_mesh": [4, 2, 1], "largest_force_eV_per_angstrom": 0.076, "relaxation_settled": true, "thickest_mixed_layer_angstrom": 0.0, "contact_atoms": 64, "contact_atoms_over_3.6_angstrom_from_the_semiconductors": 42, "structure_from_the_learned_potential": {"lattice_angstrom": [[-8.027, 5.676, 0.0], [-4.013, -11.351, 0.0], [-2.148, -2.224, 44.936]], "species": ["Sb", "Sb", "Sb", "Sb", "Er", "Er", "Er", "Er", "Er", "Er", "Sb", "Sb", "Er", "Er", "Ge", "Ge", "Ge", "Ge", "Ge", "Ge", "Ge", "Ge", "Ge", "Ge", "Ge", "Ge", "Ge", "Ge", "Ge", "Ge", "Ge", "Ge", "Ge", "Ge", "Ge", "Ge", "Ge", "Ge", "Ge", "Ge", "Ge", "Ge", "Ge", "Ge", "Ge", "Ge", "Ge", "Ge", "Ge", "Ge", "Ge", "Ge", "Ge", "Ge", "Ge", "Ge", "Ge", "Ge", "Ge", "Ge", "Ge", "Ge", "Ge", "Ge", "Ge", "Ge", "Ge", "Ge", "Ge", "Ge", "Ge", "Ge", "Ge", "Ge", "Ge", "Ge", "Ge", "Ge", "Ge", "Ge", "Ge", "Ge", "Ge", "Ge", "Ge", "Ge", "Ge", "Ge", "Ge", "Ge", "Ge", "Ge", "Ge", "Ge", "Ge", "Ge", "Ge", "Ge", "Ge", "Ge", "Ge", "Ge", "Ge", "Ge", "Ge", "Ge", "Ge", "Ge", "Ge", "Ge", "Ge", "Ge", "Ge", "Ge", "Ge", "Ge", "Ge", "Ge", "Ge", "Ge", "Ge", "Ge", "Ge", "Ge", "Ge", "Ge", "Ge", "Ge", "Ge", "Ge", "Ge", "Ge", "Ge", "Ge", "Ge", "Ge", "Ge", "Ge", "Ge", "Ge", "Ge", "Ge", "Ge", "Ge", "Ge", "Ge", "Ge", "Ge", "Ge", "Ge", "Ge", "Ge", "Ge", "Er", "Er", "Sb", "Er", "Er", "Er", "Er", "Sb", "Er", "Er", "Sb", "Sb", "Sb", "Sb", "Er", "Er", "Er", "Er", "Er", "Er", "Sb", "Sb", "Sb", "Sb", "Sb", "Sb", "Er", "Er", "Er", "Er", "Er", "Er", "Sb", "Sb", "Sb", "Sb", "Sb", "Sb", "Er", "Er", "Er", "Er", "Er", "Er", "Sb", "Sb", "Sb", "Sb", "Sb", "Sb"], "cartesian_positions_angstrom": [[-10.04, -1.174, -17.501], [-3.978, -3.077, -17.49], [-6.014, 0.733, -17.451], [-8.001, -4.98, -17.422], [-10.913, -4.064, -17.306], [-3.107, -0.191, -17.302], [-7.01, -2.122, -17.335], [-8.964, 1.65, -17.125], [-5.051, -5.9, -17.123], [-5.008, 3.551, -16.683], [-8.072, 4.526, -16.673], [-5.95, -8.772, -16.679], [-9.934, -1.538, -14.581], [-4.099, -2.714, -14.571], [-7.63, 0.032, -14.299], [-6.405, -4.279, -14.295], [-8.171, -6.053, -14.24], [-5.866, 1.802, -14.246], [-4.035, 0.125, -14.254], [-10.0, -4.373, -14.245], [-0.01, -0.028, -14.153], [-5.995, -9.9, -14.154], [-1.823, -4.254, -14.17], [-4.184, -5.675, -14.166], [-6.043, -8.471, -12.114], [-7.992, 4.221, -12.114], [-6.049, -2.886, -12.113], [-7.988, -1.365, -12.119], [-1.97, -2.866, -12.082], [-4.036, -7.065, -12.081], [-10.036, -2.937, -12.061], [-3.993, -1.313, -12.064], [-5.983, 2.815, -12.023], [-8.052, -7.066, -12.017], [-6.005, -9.911, -10.102], [-0.008, -0.018, -10.101], [-5.998, -4.236, -10.053], [-2.007, -4.257, -10.047], [-8.04, -0.017, -10.056], [-4.006, -5.673, -10.046], [-6.048, 1.42, -10.029], [-7.992, -5.672, -10.023], [-10.025, -4.283, -10.016], [-4.015, 0.03, -10.017], [-6.02, -8.527, -8.05], [-8.022, 4.272, -8.05], [-1.995, -2.84, -8.034], [-6.014, -2.835, -8.033], [-4.02, -7.092, -8.035], [-6.022, 2.837, -8.024], [-8.029, -1.419, -8.035], [-10.039, -2.833, -8.027], [-8.021, -7.095, -8.023], [-4.002, -1.422, -8.028], [-6.02, -4.257, -6.02], [-6.02, 1.419, -6.02], [-2.007, -4.257, -6.02], [-2.007, 1.419, -6.02], [-10.033, -4.257, -6.02], [-4.013, 0.0, -6.02], [-8.027, -5.676, -6.02], [0.0, 0.0, -6.02], [-4.013, -5.676, -6.02], [-8.027, 0.0, -6.02], [-4.013, -1.419, -4.013], [-8.027, -7.095, -4.013], [-8.027, 4.257, -4.013], [-4.013, -7.095, -4.013], [-8.027, -1.419, -4.013], [-6.02, -8.514, -4.013], [-6.02, -2.838, -4.013], [-10.033, -2.838, -4.013], [-2.007, -2.838, -4.013], [-6.02, 2.838, -4.013], [-2.007, 1.419, -2.007], [-6.02, -4.257, -2.007], [-10.033, -4.257, -2.007], [-2.007, -4.257, -2.007], [-6.02, 1.419, -2.007], [-4.013, -5.676, -2.007], [-4.013, 0.0, -2.007], [-8.027, 0.0, -2.007], [0.0, 0.0, -2.007], [-8.027, -5.676, -2.007], [-4.013, -7.095, 0.0], [-4.013, -1.419, 0.0], [-8.027, -1.419, 0.0], [-8.027, 4.257, 0.0], [-8.027, -7.095, 0.0], [-2.007, -2.838, 0.0], [-6.02, -8.514, 0.0], [-6.02, 2.838, 0.0], [-10.033, -2.838, 0.0], [-6.02, -2.838, 0.0], [-2.007, -4.257, 2.007], [-2.007, 1.419, 2.007], [-6.02, 1.419, 2.007], [-10.033, -4.257, 2.007], [-6.02, -4.257, 2.007], [0.0, 0.0, 2.007], [-4.013, -5.676, 2.007], [-8.027, -5.676, 2.007], [-8.027, 0.0, 2.007], [-4.013, 0.0, 2.007], [-8.027, 4.257, 4.013], [-4.013, -7.095, 4.013], [-8.027, -7.095, 4.013], [-8.027, -1.419, 4.013], [-4.013, -1.419, 4.013], [-10.033, -2.838, 4.013], [-2.007, -2.838, 4.013], [-6.02, -2.838, 4.013], [-6.02, 2.838, 4.013], [-6.02, -8.514, 4.013], [-10.033, -4.257, 6.02], [-2.007, -4.257, 6.02], [-6.02, -4.257, 6.02], [-6.02, 1.419, 6.02], [-2.007, 1.419, 6.02], [-8.027, 0.0, 6.02], [0.0, 0.0, 6.02], [-4.013, 0.0, 6.02], [-8.027, -5.676, 6.02], [-4.013, -5.676, 6.02], [-3.993, -1.518, 7.885], [-6.084, -2.791, 8.004], [-6.004, -8.485, 8.02], [-1.976, -2.884, 8.032], [-3.989, -7.088, 8.046], [-6.006, 2.837, 8.046], [-8.006, -7.079, 8.055], [-8.026, 4.273, 8.07], [-10.032, -2.87, 8.064], [-8.106, -1.328, 8.141], [-3.867, -0.169, 9.841], [-5.984, -9.904, 10.015], [-5.949, -4.182, 10.011], [-6.046, 1.39, 10.052], [-10.026, -4.279, 10.096], [-3.969, -5.764, 10.135], [-8.052, -5.744, 10.134], [-8.026, 5.641, 10.136], [-2.18, -4.051, 10.2], [-8.133, 0.114, 10.237], [-2.974, -2.01, 11.662], [-5.578, -2.726, 12.106], [-7.868, -1.588, 12.11], [-5.981, -8.706, 12.278], [-6.421, 2.652, 12.266], [-8.349, 4.41, 12.272], [-3.754, -7.261, 12.314], [-8.328, -7.247, 12.324], [-9.818, -3.196, 12.293], [-4.167, 0.804, 12.407], [-6.043, -5.607, 12.494], [-8.124, -1.453, 14.958], [-5.069, -2.531, 15.067], [-9.268, -4.324, 15.123], [-1.065, -0.586, 15.151], [-7.132, 1.402, 15.18], [-2.105, -3.448, 15.064], [-7.145, -8.146, 15.275], [-3.155, -6.262, 15.265], [-4.158, -9.084, 15.283], [-6.134, 4.196, 15.291], [-4.14, 0.341, 15.338], [-6.18, -5.298, 15.417], [-4.138, 0.383, 18.409], [-2.123, -3.403, 18.222], [-8.11, -1.499, 18.228], [-6.125, -5.3, 18.404], [-4.129, -9.085, 18.314], [-6.146, 4.183, 18.329], [-3.105, -6.244, 18.357], [-9.131, -4.32, 18.276], [-7.151, -8.134, 18.384], [-1.142, -0.568, 18.318], [-7.137, 1.336, 18.324], [-5.13, -2.456, 18.266], [-5.127, -2.457, 21.41], [-3.11, -6.241, 21.464], [-9.153, -4.34, 21.392], [-7.157, -8.135, 21.484], [-1.125, -0.57, 21.42], [-7.145, 1.329, 21.483], [-4.139, -9.074, 21.398], [-6.148, 4.172, 21.418], [-4.143, 0.382, 21.51], [-2.122, -3.404, 21.415], [-8.131, -1.508, 21.349], [-6.133, -5.297, 21.436], [-6.151, -5.307, 24.455], [-4.122, -9.078, 24.433], [-6.148, 4.151, 24.494], [-4.179, 0.382, 24.586], [-2.098, -3.413, 24.503], [-8.142, -1.506, 24.454], [-1.171, -0.563, 24.555], [-7.154, 1.326, 24.677], [-5.101, -2.466, 24.548], [-3.134, -6.22, 24.617], [-9.152, -4.351, 24.496], [-7.143, -8.16, 24.631]]}, "structure_relaxed_in_r2scan": {"lattice_angstrom": [[-8.027, 5.676, 0.0], [-4.013, -11.351, 0.0], [-2.131, -2.21, 44.668]], "species": ["Sb", "Sb", "Sb", "Sb", "Er", "Er", "Er", "Er", "Er", "Er", "Sb", "Sb", "Er", "Er", "Ge", "Ge", "Ge", "Ge", "Ge", "Ge", "Ge", "Ge", "Ge", "Ge", "Ge", "Ge", "Ge", "Ge", "Ge", "Ge", "Ge", "Ge", "Ge", "Ge", "Ge", "Ge", "Ge", "Ge", "Ge", "Ge", "Ge", "Ge", "Ge", "Ge", "Ge", "Ge", "Ge", "Ge", "Ge", "Ge", "Ge", "Ge", "Ge", "Ge", "Ge", "Ge", "Ge", "Ge", "Ge", "Ge", "Ge", "Ge", "Ge", "Ge", "Ge", "Ge", "Ge", "Ge", "Ge", "Ge", "Ge", "Ge", "Ge", "Ge", "Ge", "Ge", "Ge", "Ge", "Ge", "Ge", "Ge", "Ge", "Ge", "Ge", "Ge", "Ge", "Ge", "Ge", "Ge", "Ge", "Ge", "Ge", "Ge", "Ge", "Ge", "Ge", "Ge", "Ge", "Ge", "Ge", "Ge", "Ge", "Ge", "Ge", "Ge", "Ge", "Ge", "Ge", "Ge", "Ge", "Ge", "Ge", "Ge", "Ge", "Ge", "Ge", "Ge", "Ge", "Ge", "Ge", "Ge", "Ge", "Ge", "Ge", "Ge", "Ge", "Ge", "Ge", "Ge", "Ge", "Ge", "Ge", "Ge", "Ge", "Ge", "Ge", "Ge", "Ge", "Ge", "Ge", "Ge", "Ge", "Ge", "Ge", "Ge", "Ge", "Ge", "Ge", "Ge", "Ge", "Ge", "Ge", "Ge", "Er", "Er", "Sb", "Er", "Er", "Er", "Er", "Sb", "Er", "Er", "Sb", "Sb", "Sb", "Sb", "Er", "Er", "Er", "Er", "Er", "Er", "Sb", "Sb", "Sb", "Sb", "Sb", "Sb", "Er", "Er", "Er", "Er", "Er", "Er", "Sb", "Sb", "Sb", "Sb", "Sb", "Sb", "Er", "Er", "Er", "Er", "Er", "Er", "Sb", "Sb", "Sb", "Sb", "Sb", "Sb"], "cartesian_positions_angstrom": [[-10.031, -1.204, -17.394], [-3.996, -3.055, -17.386], [-6.053, 0.725, -17.348], [-7.973, -4.972, -17.329], [-10.867, -4.082, -17.167], [-3.165, -0.178, -17.171], [-7.014, -2.124, -17.232], [-9.026, 1.626, -17.062], [-4.999, -5.884, -17.062], [-5.01, 3.55, -16.664], [-8.071, 4.507, -16.631], [-5.962, -8.764, -16.638], [-9.96, -1.532, -14.515], [-4.075, -2.725, -14.508], [-7.628, -0.01, -14.301], [-6.409, -4.244, -14.302], [-8.198, -6.035, -14.241], [-5.843, 1.783, -14.244], [-4.028, 0.081, -14.2], [-10.016, -4.337, -14.196], [-0.009, -0.02, -14.116], [-6.007, -9.915, -14.117], [-1.818, -4.272, -14.155], [-4.192, -5.661, -14.156], [-6.041, -8.449, -12.097], [-8.0, 4.193, -12.095], [-6.06, -2.899, -12.094], [-7.978, -1.357, -12.095], [-1.985, -2.885, -12.074], [-4.029, -7.047, -12.075], [-10.024, -2.913, -12.025], [-4.016, -1.34, -12.024], [-5.978, 2.797, -12.014], [-8.063, -7.053, -12.013], [-6.004, -9.916, -10.1], [-0.011, -0.015, -10.1], [-6.0, -4.242, -10.037], [-2.012, -4.258, -10.038], [-8.043, -0.014, -10.038], [-4.005, -5.674, -10.038], [-6.052, 1.418, -10.016], [-7.991, -5.674, -10.015], [-10.026, -4.292, -10.003], [-4.016, 0.038, -10.002], [-6.018, -8.522, -8.05], [-8.025, 4.266, -8.05], [-1.999, -2.837, -8.033], [-6.013, -2.833, -8.029], [-4.019, -7.094, -8.033], [-6.02, 2.838, -8.02], [-8.03, -1.424, -8.029], [-10.038, -2.835, -8.023], [-8.023, -7.095, -8.02], [-4.005, -1.421, -8.023], [-6.02, -4.257, -6.02], [-6.02, 1.419, -6.02], [-2.007, -4.257, -6.02], [-2.007, 1.419, -6.02], [-10.033, -4.257, -6.02], [-4.013, 0.0, -6.02], [-8.027, -5.676, -6.02], [0.0, 0.0, -6.02], [-4.013, -5.676, -6.02], [-8.027, 0.0, -6.02], [-4.013, -1.419, -4.013], [-8.027, -7.095, -4.013], [-8.027, 4.257, -4.013], [-4.013, -7.095, -4.013], [-8.027, -1.419, -4.013], [-6.02, -8.514, -4.013], [-6.02, -2.838, -4.013], [-10.033, -2.838, -4.013], [-2.007, -2.838, -4.013], [-6.02, 2.838, -4.013], [-2.007, 1.419, -2.007], [-6.02, -4.257, -2.007], [-10.033, -4.257, -2.007], [-2.007, -4.257, -2.007], [-6.02, 1.419, -2.007], [-4.013, -5.676, -2.007], [-4.013, 0.0, -2.007], [-8.027, 0.0, -2.007], [0.0, 0.0, -2.007], [-8.027, -5.676, -2.007], [-4.013, -7.095, 0.0], [-4.013, -1.419, 0.0], [-8.027, -1.419, 0.0], [-8.027, 4.257, 0.0], [-8.027, -7.095, 0.0], [-2.007, -2.838, 0.0], [-6.02, -8.514, 0.0], [-6.02, 2.838, 0.0], [-10.033, -2.838, 0.0], [-6.02, -2.838, 0.0], [-2.007, -4.257, 2.007], [-2.007, 1.419, 2.007], [-6.02, 1.419, 2.007], [-10.033, -4.257, 2.007], [-6.02, -4.257, 2.007], [0.0, 0.0, 2.007], [-4.013, -5.676, 2.007], [-8.027, -5.676, 2.007], [-8.027, 0.0, 2.007], [-4.013, 0.0, 2.007], [-8.027, 4.257, 4.013], [-4.013, -7.095, 4.013], [-8.027, -7.095, 4.013], [-8.027, -1.419, 4.013], [-4.013, -1.419, 4.013], [-10.033, -2.838, 4.013], [-2.007, -2.838, 4.013], [-6.02, -2.838, 4.013], [-6.02, 2.838, 4.013], [-6.02, -8.514, 4.013], [-10.033, -4.257, 6.02], [-2.007, -4.257, 6.02], [-6.02, -4.257, 6.02], [-6.02, 1.419, 6.02], [-2.007, 1.419, 6.02], [-8.027, 0.0, 6.02], [0.0, 0.0, 6.02], [-4.013, 0.0, 6.02], [-8.027, -5.676, 6.02], [-4.013, -5.676, 6.02], [-3.996, -1.517, 7.896], [-6.089, -2.79, 8.01], [-5.997, -8.504, 8.022], [-1.98, -2.888, 8.044], [-3.993, -7.09, 8.043], [-6.0, 2.828, 8.044], [-7.999, -7.102, 8.033], [-8.018, 4.255, 8.069], [-10.034, -2.868, 8.07], [-8.108, -1.327, 8.149], [-3.936, -0.135, 9.838], [-5.989, -9.934, 10.006], [-5.981, -4.247, 9.977], [-6.012, 1.413, 10.062], [-10.031, -4.297, 10.088], [-3.975, -5.785, 10.141], [-8.055, -5.769, 10.098], [-8.027, 5.603, 10.148], [-2.213, -4.032, 10.227], [-8.116, 0.152, 10.263], [-3.175, -1.949, 11.699], [-5.632, -2.778, 12.066], [-7.88, -1.594, 12.095], [-5.956, -8.711, 12.224], [-6.269, 2.652, 12.308], [-8.162, 4.394, 12.371], [-3.76, -7.281, 12.348], [-8.223, -7.207, 12.266], [-9.82, -3.218, 12.29], [-4.07, 0.821, 12.397], [-5.997, -5.593, 12.487], [-8.128, -1.405, 14.905], [-5.076, -2.513, 15.044], [-9.269, -4.289, 15.109], [-1.116, -0.588, 15.183], [-7.111, 1.432, 15.176], [-2.116, -3.444, 15.06], [-7.151, -8.124, 15.196], [-3.193, -6.247, 15.245], [-4.173, -9.087, 15.252], [-6.167, 4.246, 15.224], [-4.144, 0.357, 15.292], [-6.198, -5.281, 15.36], [-4.141, 0.392, 18.345], [-2.129, -3.391, 18.216], [-8.119, -1.488, 18.225], [-6.159, -5.276, 18.33], [-4.142, -9.067, 18.268], [-6.154, 4.198, 18.27], [-3.112, -6.232, 18.285], [-9.141, -4.301, 18.221], [-7.167, -8.124, 18.289], [-1.147, -0.558, 18.282], [-7.139, 1.348, 18.26], [-5.139, -2.447, 18.214], [-5.135, -2.451, 21.326], [-3.121, -6.228, 21.367], [-9.156, -4.331, 21.321], [-7.152, -8.129, 21.365], [-1.118, -0.559, 21.346], [-7.144, 1.343, 21.397], [-4.138, -9.065, 21.312], [-6.15, 4.184, 21.314], [-4.146, 0.386, 21.414], [-2.122, -3.395, 21.35], [-8.131, -1.494, 21.269], [-6.134, -5.294, 21.336], [-6.142, -5.289, 24.332], [-4.129, -9.071, 24.317], [-6.134, 4.159, 24.362], [-4.157, 0.384, 24.453], [-2.104, -3.392, 24.4], [-8.149, -1.491, 24.338], [-1.162, -0.56, 24.448], [-7.147, 1.337, 24.558], [-5.1, -2.449, 24.434], [-3.128, -6.204, 24.472], [-9.145, -4.339, 24.363], [-7.141, -8.157, 24.476]]}}], "notes_on_the_results": {"notes": ["at hole barriers under 0.02 eV the Fermi level is inside r²SCAN's own valence band, whose holes may hold the barrier up", "in 2 of its 3 cells the two crystals have mixed, so the interface isn't abrupt: the barrier there is that of the mixed layer found, and not of the contact's own crystal and face, and the interface energy includes the heat of that reaction, as far as this thin cell and short search let it go", "the search could add or remove atoms at the chemical potentials given, as if from a reservoir, and the interface energy includes what that gained; had the two crystals been their only source, with pure elements left over, the same cells would give 1.48 J/m², or less if those elements reacted in turn"]}, "run_times": ["structure search with the learned potential PET-MAD, 3 runs (140 to 203 atoms): 475 to 523 s each on 16 vCPUs (AMD EPYC).", "r²SCAN relaxation in our DFT code, 2 runs (140 to 144 atoms): 144 to 299 s each on 16 vCPUs (AMD EPYC).", "r²SCAN single point in our DFT code (144 atoms): 251 s on 60 vCPUs (AMD EPYC).", "r²SCAN single point in our DFT code (140 atoms): 287 s on 16 vCPUs (Intel Xeon).", "r²SCAN relaxation in our DFT code (203 atoms): 232 s on 60 vCPUs (AMD EPYC).", "r²SCAN single point in our DFT code (203 atoms): 322 s on 60 vCPUs (Intel Xeon)."]}